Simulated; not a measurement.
{"formula": "Ti3Fe4P4", "space_group": "Immm", "property": "magnetic ground state among collinear orders", "method": {"name": "r²SCAN", "program": "dft", "known_error": "On metals of V to Ni other than oxides and halides in our tests, it told rightly whether a magnet has a net moment or is an antiferromagnet in 82 of 96, made strong magnets' net moments 14% too large on average, and gave moments to 13 of 22 that have no magnetic order. Its competing phases and elements may have used any of our builds. Put on one zero, their energies agreed within 0.13 meV per atom in nine of ten, but about one magnetic run in fifty ended in another state."}, "notes": ["The moments are spins alone, and a site's is that within a sphere whose radius is about 0.4 of its atom's shortest bond.", "A label such as Ti1 counts that element's sites, in the structure's order.", "r²SCAN puts the magnetic metals Cr, Fe and Co too low in energy beside many of their compounds, so one that has been made can seem unstable, most of all where that element is among its competing phases.", "Plain r²SCAN's moments in the antiferromagnetic metals that we tested were about right where the measured ones are large, but 1 to 2 μB too high where those are about 2 μB or less. Plain r²SCAN also gives moments, small or large, to many metals that have no magnetic order."], "caution": "Some of these results are doubtful; see the notes after them.", "values": {"magnetic_order": "antiferromagnetic", "kind_of_order_is_decided_in_this_method": true, "net_moment_μB_per_formula_unit": 0.0, "site_moments_μB": {"Ti1": [0.1, -0.1], "Ti2": [0.08, -0.08], "Fe": [1.13, -1.13]}, "list_of_orders": [{"order": "spins opposed in none of the Fe–Fe pairs at 2.52 Å, half at 2.57 Å, all at 3.81 Å and all at 4.11 Å (0.9 μB on Fe)", "energy_meV_per_magnetic_atom": -15.9}, {"order": "the ground state's order (spins opposed in none of the Fe–Fe pairs at 2.52 Å, half at 2.57 Å, none at 3.81 Å and all at 4.11 Å)", "energy_meV_per_magnetic_atom": -15.3}, {"order": "spins opposed in none of the Fe–Fe pairs at 2.52 Å, all at 2.57 Å, none at 3.81 Å and none at 4.11 Å (0.6 μB on Fe)", "energy_meV_per_magnetic_atom": -5.6}, {"order": "spins opposed in all of the Fe–Fe pairs at 2.52 Å, all at 2.57 Å, all at 3.81 Å and none at 4.11 Å (0.5 μB on Fe)", "energy_meV_per_magnetic_atom": -1.7}, {"order": "no moments", "energy_meV_per_magnetic_atom": 0}]}, "structure": {"cell": {"a": 3.571, "b": 6.338, "c": 11.825}, "sites": [["Ti", "2a", 0, 0, 0], ["Ti", "4j", 0.5, 0, 0.3823], ["Fe", "8l", 0, 0.3028, 0.3245], ["P", "4h", 0, 0.206, 0.5], ["P", "4i", 0, 0, 0.2211]], "relaxed_in": "r²SCAN", "starting_structure": "a calculated one from the Alexandria database"}, "ground_state": {"method": "r²SCAN", "program": "dft", "energy_above_hull_meV_per_atom": 80}, "notes_on_the_results": {"notes": ["By their coarse meshes of k-points, the list's energies can be several meV off.", "Spins are parallel out to 2.50 Å, and opposed in half of the Fe–Fe pairs at 2.60 Å and in all at 3.57 Å. The spins form (101) layers 1.2 to 2.2 Å apart, two up and two down.", "This is the lowest state found from 23 collinear starts. The list's distances and energies, per Fe, are from rougher runs with fewer k-points, on the structure relaxed from parallel spins. With the two compared states relaxed and with the full k-points, this state lies 57 meV per Fe below parallel spins. The order that is lowest in the list has no final run to set against this one, so the pattern of the opposed spins is in doubt. The list leaves out further states, from −1.4 up.", "In its magnetic order, a distortion strains the crystal by up to 0.3% and shifts atoms by up to 0.01 Å, which is averaged out in the structure that is given."]}}